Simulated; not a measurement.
{"formula": "FeRh4Zn2Ge", "space_group": "P4/mmm", "property": "Bader charges", "method": {"name": "r²SCAN, with Bader's analysis of the density", "program": "our DFT code", "known_error": "In our tests on over 100 crystals, our DFT code's and VASP's mean charges of an element differed by 0.01 e in the median, and by about 0.3 e at most, in perchlorates, where our DFT code's match a calculation with all the electrons."}, "notes": ["Sites are numbered by element in the order of the structure's list, and are given only where an element's atoms differ by 0.05 e or more.", "A Bader charge is not an oxidation state: in a salt it's usually smaller, and in an alloy it also counts how the atoms share the space.", "Our own script averages the atoms' charges, and gives any maximum of the density on a bond between two like atoms of a non-metal or metalloid to those atoms.", "Electrons between the atoms, as in an electride, count as an atom's unless the density has a maximum there.", "The remaining notes are on the crystal's structure and ground state.", "r²SCAN puts the magnetic metals Cr, Fe and Co too low in energy beside many of their compounds, so one that has been made can seem unstable, most of all where that element is among its competing phases.", "r²SCAN can give a metal moments that are too large, or that the real one lacks, and can choose the wrong order."], "values": {"mean_charges_e": {"Fe": 0.76, "Rh": -0.55, "Zn": 0.48, "Ge": 0.46}, "charges_of_unlike_sites_e": {"Zn1": 0.51, "Zn2": 0.45}, "mean_basin_volumes_Å3": {"Fe": 10.2, "Rh": 15.9, "Zn": 10.2, "Ge": 12.1}}, "structure": {"cell": {"a": 4.222, "c": 5.976}, "sites": [["Fe", "1a", 0, 0, 0], ["Rh", "4i", 0, 0.5, 0.2545], ["Zn", "1b", 0, 0, 0.5], ["Zn", "1c", 0.5, 0.5, 0], ["Ge", "1d", 0.5, 0.5, 0.5]], "relaxed_in": "r²SCAN", "starting_structure": "a calculated one from the Open Quantum Materials Database"}, "ground_state": {"method": "r²SCAN", "program": "our DFT code", "energy_above_hull_meV_per_atom": 2, "magnetic_order": "ferromagnetic"}, "run_times": {"this_property": ["Our DFT code, r²SCAN single point with Bader charges (8 atoms, 1,152 k-points, spin-polarised): 33 s on 16 vCPUs (AMD EPYC)."]}}